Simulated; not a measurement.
{"formula": "C4H8Cl2CoO2", "space_group": "C2/c", "property": "electronic permittivity and Born charges", "method": {"name": "HSE06 perturbation theory, with the ions held, on the structure from r²SCAN+rVV10, in its magnetic order", "program": "dft", "known_error": "In our tests of HSE06 on 15 magnetic insulators, beside four in which it gave no value or didn't finish, the electronic permittivity was typically 6% from the measured one, and no crystal's mean error was much over 10%, except in two compounds of Eu, whose values were 20 and 51% too high, but no tested crystal was molecular or hydrogen-bonded."}, "notes": ["The indices and the reflectance, at normal incidence, hold well below the gap and above the vibrations, and the polarisability is by Clausius and Mossotti's relation. A single permittivity is a mean over directions, and the single index and the reflectance follow from the mean electronic permittivity. The principal indices are listed lowest first, and the birefringence is their spread.", "Tensors have x along a and y in the plane of a and b, and a Born tensor is that of the atom at its site's listed position, with a row for each direction of the field. An element's sites are numbered in the structure's order.", "The structure's stability wasn't tested in HSE06.", "The remaining notes are on the crystal's structure and ground state.", "Without a U, the gap in r²SCAN+rVV10 of a compound with moments on an open d shell can be several times too narrow.", "r²SCAN+rVV10 can choose the wrong magnetic order, or give one to a crystal that really has none."], "caution": "The crystal's structure or ground state is in some doubt; see the notes after the results.", "structure": {"cell": {"a": 8.14, "b": 13.801, "c": 6.37, "beta": 103.77}, "sites": [["Co", "4e", 0, 0.0543, 0.25], ["H", "8f", 0.0495, 0.2467, 0.0378], ["H", "8f", 0.1128, 0.2165, 0.695], ["H", "8f", 0.1267, 0.3922, 0.6164], ["H", "8f", 0.1461, 0.3663, 0.3495], ["C", "8f", 0.0866, 0.2425, 0.5282], ["C", "8f", 0.1697, 0.3389, 0.5154], ["O", "8f", 0.1504, 0.1712, 0.4025], ["Cl", "8f", 0.1772, 0.0589, 0.9861]], "relaxed_in": "r²SCAN+rVV10", "starting_structure": "a measured one from the Crystallography Open Database"}, "values": {"electronic_permittivity": 2.66, "refractive_index": 1.63, "principal_refractive_indices": [1.6, 1.627, 1.662], "birefringence": 0.061, "reflectance_below_the_gap": 0.057, "electronic_polarisability_Å3_per_formula_unit": 14.8, "electronic_permittivity_tensor": [[2.58, 0, -0.05], [0, 2.65, 0], [-0.05, 0, 2.75]], "born_charges_e": [{"site": "Co", "mean": 2.09, "tensor": [[1.59, 0, -0.04], [0, 2.12, 0], [-0.03, 0, 2.55]]}, {"site": "H1", "mean": 0.07, "tensor": [[-0.05, 0.02, -0.05], [-0.05, 0.11, 0.02], [-0.01, 0.03, 0.15]]}, {"site": "H2", "mean": 0.02, "tensor": [[0.1, 0.01, 0.02], [0.06, 0.03, -0.06], [-0.07, 0, -0.06]]}, {"site": "H3", "mean": 0.08, "tensor": [[0.07, 0.09, 0.07], [0.03, 0.05, -0.04], [0.04, -0.03, 0.12]]}, {"site": "H4", "mean": 0.0, "tensor": [[0.03, 0.03, -0.08], [-0.02, 0.07, 0.06], [0.03, 0.04, -0.1]]}, {"site": "C1", "mean": 0.46, "tensor": [[0.32, -0.19, -0.19], [-0.28, 0.63, 0.27], [-0.24, 0.25, 0.44]]}, {"site": "C2", "mean": 0.47, "tensor": [[0.89, -0.02, 0.28], [0.09, 0.19, -0.06], [0.22, -0.16, 0.33]]}, {"site": "O", "mean": -1.11, "tensor": [[-1.25, -0.02, -0.18], [-0.07, -1.23, -0.38], [-0.11, -0.32, -0.87]]}, {"site": "Cl", "mean": -1.04, "tensor": [[-0.91, -0.16, 0.16], [-0.22, -0.91, -0.2], [0.15, -0.2, -1.28]]}]}, "ground_state": {"method": "r²SCAN+rVV10", "program": "dft", "energy_above_hull_meV_per_atom": 171, "magnetic_order": "ferromagnetic", "kind_of_order_is_decided_in_this_method": false}, "notes_on_the_results": {"notes": ["The remaining notes are on the crystal's structure and ground state.", "The magnetic order is undecided, since the lowest states are too close to rank with confidence."]}, "run_times": {"this_property": ["HSE06 single point (34 atoms, 16 k-points, spin-polarised): 24 s on 16 vCPUs (AMD EPYC).", "HSE06 DFPT permittivity and Born charges with their ground state (34 atoms, 16 k-points, further k-points of its own for the field's response, spin-polarised): 7.2 min on 32 vCPUs (Intel Xeon).", "Together these used 4.0 vCPU-hours."]}}